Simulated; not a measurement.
{"formula": "Al2SnTe", "space_group": "I-42d", "property": "phonon spectrum", "method": {"name": "harmonic phonons by finite displacements in r²SCAN+rVV10", "program": "The DFT code for the forces and phonopy 4.13 for the interpolation, with our own scripts for the force constants and sums", "known_error": "In our tests of r²SCAN on insulators without moments, the highest optical frequency at Γ, without any longitudinal shift, was typically 1.3% from the measured one (91 crystals) and the entropy at 298 K 1.2% (62), with nine in ten within about 6 and 4%, but one soft polar mode was 30% too low."}, "notes": ["The force constants are from frozen waves at 4 distinct wavevectors, on a superlattice that is at least 12 Å across.", "The LO–TO splitting is from Born charges and ε∞ found by perturbation theory with r²SCAN.", "The optical frequencies at Γ are without the shift of the longitudinal modes.", "The sums over the modes are given whether or not the crystal survives to each temperature, and leave out anharmonicity and thermal expansion.", "An instability between the calculated wavevectors could be missed, as could a weak one to a uniform strain.", "The Debye temperature is that of a Debye spectrum with the same mean frequency, and can lie far from the usual one, which rests on the sound waves.", "The dispersion's lines are in the reciprocal axes of the conventional cell, and run from Γ up to the wave that doubles the primitive cell. A point with * is interpolated, which is least sure for the lowest branches, and can make a real mode imaginary. At ζ = 0 the longitudinal modes have their shift for that direction.", "Wavevectors q are in the reciprocal axes of the conventional cell.", "The values leave out spin–orbit coupling.", "The remaining notes are on the crystal's structure and ground state.", "The gap in r²SCAN+rVV10 is typically 20 to 30% too narrow, by our tests.", "With spin–orbit coupling a gap in r²SCAN+rVV10 is usually too narrow, so it needn't be nearer the real one than the gap without."], "values": {"has_imaginary_modes": false, "highest_frequency_cm-1": 352, "optical_frequencies_at_gamma_cm-1": [61, 61, 84, 84, 86, 86, 125, 125, 135, 221, 221, 229, 272, 276, 278, 279, 279, 331, 331, 340, 344], "highest_longitudinal_frequency_at_gamma_cm-1": 351, "frequencies_at_zone_boundary_cm-1": {"q = (1/2, 1/2, 0)": [45, 45, 47, 47, 57, 57, 83, 83, 116, 116, 137, 137, 228, 228, 249, 249, 274, 274, 295, 295, 335, 335, 339, 339], "q = (1/2, 0, 1/2)": [52, 61, 65, 67, 70, 76, 89, 90, 102, 106, 120, 124, 222, 225, 231, 246, 275, 280, 287, 292, 325, 331, 335, 335], "q = (0, 0, 1)": [54, 54, 55, 55, 62, 62, 62, 62, 99, 99, 139, 139, 219, 219, 248, 248, 273, 273, 310, 310, 326, 326, 350, 350]}, "dispersion_cm-1": {"(ζ, 0, 0)": {"ζ = 0": [0, 0, 0, 61, 61, 84, 84, 86, 86, 125, 126, 135, 221, 226, 229, 272, 276, 278, 279, 288, 331, 337, 340, 344], "ζ = 1/4*": [30, 38, 51, 68, 71, 72, 74, 90, 90, 123, 124, 129, 219, 226, 226, 264, 275, 278, 283, 291, 325, 336, 336, 340], "ζ = 1/2*": [54, 59, 61, 62, 77, 81, 85, 88, 99, 114, 115, 123, 220, 225, 232, 248, 273, 284, 285, 291, 322, 333, 334, 337], "ζ = 3/4*": [56, 60, 61, 64, 65, 69, 70, 74, 102, 103, 129, 132, 218, 224, 243, 245, 273, 280, 299, 301, 326, 328, 341, 344], "ζ = 1": [54, 54, 55, 55, 62, 62, 62, 62, 99, 99, 139, 139, 219, 219, 248, 248, 273, 273, 310, 310, 326, 326, 350, 350]}, "(ζ, ζ, 0)": {"ζ = 0": [0, 0, 0, 61, 61, 84, 84, 86, 86, 125, 126, 135, 221, 226, 229, 272, 276, 278, 279, 288, 331, 337, 340, 344], "ζ = 1/8*": [18, 24, 41, 61, 70, 75, 75, 89, 89, 125, 126, 132, 222, 223, 228, 267, 276, 277, 281, 291, 328, 337, 337, 342], "ζ = 1/4*": [34, 48, 62, 63, 64, 76, 80, 81, 87, 125, 128, 129, 223, 225, 228, 262, 274, 279, 280, 297, 324, 336, 336, 340], "ζ = 3/8*": [46, 51, 52, 59, 60, 62, 71, 90, 102, 121, 134, 135, 226, 228, 236, 258, 273, 276, 287, 300, 328, 336, 337, 340], "ζ = 1/2": [45, 45, 47, 47, 57, 57, 83, 83, 116, 116, 137, 137, 228, 228, 249, 249, 274, 274, 295, 295, 335, 335, 339, 339]}, "(0, 0, ζ)": {"ζ = 0": [0, 0, 0, 61, 61, 84, 84, 86, 86, 125, 125, 135, 221, 221, 241, 272, 276, 278, 279, 279, 331, 331, 340, 351], "ζ = 1/4*": [14, 14, 28, 61, 61, 80, 80, 82, 83, 128, 128, 132, 220, 220, 240, 266, 278, 278, 284, 285, 330, 330, 341, 351], "ζ = 1/2*": [29, 29, 55, 63, 63, 72, 72, 72, 76, 126, 133, 133, 220, 220, 239, 260, 276, 276, 297, 297, 328, 328, 343, 352], "ζ = 3/4*": [43, 43, 61, 61, 64, 65, 65, 67, 79, 115, 137, 137, 219, 219, 242, 254, 274, 274, 307, 307, 327, 327, 346, 351], "ζ = 1": [54, 54, 55, 55, 62, 62, 62, 62, 99, 99, 139, 139, 219, 219, 248, 248, 273, 273, 310, 310, 326, 326, 350, 350]}}, "density_of_states": {"bin_width_cm-1": 20, "percent_of_modes": [0, 1, 10, 17, 7, 4, 10, 0, 0, 0, 1, 10, 4, 8, 9, 0, 15, 2]}, "mean_frequency_cm-1": 183, "mean_frequency_by_element_cm-1": {"Al": 256, "Sn": 117, "Te": 103}, "debye_temperature_of_the_mean_frequency_K": 351, "widest_gap_cm-1": 79, "branch_groups": [{"branches": 12, "range_cm-1": [0, 139], "kinetic_energy_percent": {"Te": 44, "Sn": 42, "Al": 14}}, {"branches": 8, "range_cm-1": [218, 310], "kinetic_energy_percent": {"Al": 86}}, {"branches": 4, "range_cm-1": [322, 352], "kinetic_energy_percent": {"Al": 88, "Sn": 12}}], "zero_point_energy_meV_per_atom": 34.1, "vibrational_free_energy_meV_per_atom": {"50 K": 33, "100 K": 28, "200 K": 8, "298 K": -23, "600 K": -160, "1000 K": -401}, "vibrational_entropy_J_per_K_mol_atoms": {"50 K": 5.3, "100 K": 13.2, "200 K": 25.8, "298 K": 34.6, "600 K": 51.2, "1000 K": 63.8}, "isochoric_heat_capacity_J_per_K_mol_atoms": {"50 K": 8.4, "100 K": 14.8, "200 K": 21.0, "298 K": 23.0, "600 K": 24.4, "1000 K": 24.8}, "isochoric_specific_heat_at_298_K_J_per_g_K": 0.306, "mean_on_site_force_constant_N_per_m": {"Al": 116, "Sn": 148, "Te": 104}, "rms_displacement_along_one_axis_at_298_K_Å": {"Al": 0.118, "Sn": 0.112, "Te": 0.106}, "rms_displacement_along_one_axis_at_0_K_Å": {"Al": 0.057, "Sn": 0.042, "Te": 0.04}, "rms_displacement_by_axis_at_298_K_Å": {"Al": {"c": 0.118, "perpendicular to c": 0.118}, "Sn": {"c": 0.112, "perpendicular to c": 0.112}, "Te": {"c": 0.105, "perpendicular to c": 0.106}}}, "structure": {"cell": {"a": 6.21, "c": 12.451}, "sites": [["Al", "8d", 0.2336, 0.25, 0.125], ["Sn", "4a", 0, 0, 0], ["Te", "4b", 0, 0, 0.5]], "relaxed_in": "r²SCAN+rVV10", "starting_structure": "a calculated one from the Alexandria database"}, "ground_state": {"method": "r²SCAN+rVV10", "program": "dft", "energy_above_hull_meV_per_atom": 82, "magnetic_order": "none"}, "notes_on_the_results": {"notes": ["The zone's boundary is listed only where a wave doubles the cell. The softest mode there has 42% of its kinetic energy on Te, 40% on Sn and 17% on Al, and moves the atoms mostly perpendicular to c."]}, "run_times": {"this_property": ["r²SCAN+rVV10 single point (8 atoms, 128 k-points): 14 s on 4 vCPUs (AMD EPYC).", "r²SCAN+rVV10 single point, 30 runs: from 10 s (8 atoms, 128 k-points) to 23 s (16 atoms, 64 k-points) on 16 vCPUs (AMD EPYC), summing to 7.7 min.", "r²SCAN DFPT permittivity and Born charges with their ground state (8 atoms, 5×5×5 k-mesh, 9×9×9 k-mesh for the density and further k-points of its own for the field's response): 3.1 min on 4 vCPUs (Intel Xeon Platinum 8259CL).", "phonopy, phonon spectrum and thermal properties from given force constants (8 atoms): 2 s on 4 vCPUs (AMD EPYC).", "phonopy, phonon density of states from given force constants (8 atoms): 2 s on 4 vCPUs (AMD EPYC).", "phonopy, phonon dispersion from given force constants (8 atoms): 1 s on 4 vCPUs (AMD EPYC).", "Together these used 2.3 vCPU-hours."]}}